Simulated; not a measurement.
{"formula": "NaRu2P2", "space_group": "I4/mmm", "property": "orbital make-up of the electronic states", "method": {"name": "r²SCAN, with Löwdin's projections of the states", "program": "our DFT code", "known_error": "In our tests on 61 crystals, our DFT code and VASP agreed within 0.05 eV on a centre and 1 point on a share nine times in ten, but another choice of orbitals often changes a share by 10 to 60% of itself, and typically moves a centre by 0.1 eV, or by 0.3 for an early metal's d and 0.7 for a metal's p."}, "notes": ["Our DFT code projects the states on free atoms' orbitals, made orthogonal by Löwdin's method, and our own script averages over energy, so counts and shares are approximate.", "A shell's centre is the mean energy of the middle 80% of its filled states, over all its element's atoms, and its marks are the means around their 10% and 90% points. Its count includes its share of the bonds, so a formally empty shell has one too.", "Energies are from the Fermi level, and states are counted down to −12 eV, or −17 for P 3p. A shell may have gaps between its marks, so its centre is a mean and needn't be a level. Weight in a distant band can pull a mark far out, and the centre too.", "Densities of states are of both spins, and are converged to about 5%, except beside narrow peaks and in dips. Those at the Fermi level are averaged over about 0.1 eV, so beside a steep edge they take in its tail.", "The rest of the states lies in shells that aren't named, such as most elements' outer s, or in no orbital, as between the atoms. Most metals' empty p shells aren't projected on, so their neighbours' counts and shares take in part of that weight."], "structure": {"cell": {"a": 4.033, "c": 9.509}, "sites": [["Na", "2a", 0, 0, 0], ["Ru", "4d", 0, 0.5, 0.25], ["P", "4e", 0, 0, 0.3691]], "relaxed_in": "r²SCAN", "starting_structure": "a calculated one, made by putting other elements into a structure from the Materials Project or the Crystallography Open Database and relaxing it with the learned potential PET-OMat"}, "values": {"filled_shells": {"Ru 4d": {"electrons_per_atom": 7.5, "centre_eV": -2.97, "lower_mark_eV": -5.9, "upper_mark_eV": -1.0}, "P 3p": {"electrons_per_atom": 3.4, "centre_eV": -4.96, "lower_mark_eV": -6.8, "upper_mark_eV": -2.4}}, "states_at_the_fermi_level_per_eV_per_atom": 0.47, "mean_states_per_eV_per_atom_in_ranges_from_the_fermi_level": {"−1.5 to 0 eV": 0.53, "−0.3 to 0 eV": 0.46, "0 to 0.3 eV": 0.41, "0 to 1.5 eV": 0.32}, "shares_at_the_fermi_level_percent": {"Ru 4d": 59, "P 3p": 19, "the rest": 21}, "states_at_the_fermi_level_per_eV_per_atom_of_its_element": {"Ru 4d": 0.7, "P 3p": 0.22}}, "ground_state": {"method": "r²SCAN", "program": "our DFT code", "energy_above_hull_meV_per_atom": 0, "magnetic_order": "none"}, "notes_on_the_results": {"notes": ["Within 1.5 eV of the Fermi level the density of states, per eV and atom and averaged over about 0.1 eV, is highest (0.94) at the lower end of that range. Within 1.5 eV of the Fermi level it is lowest (0.23) at +0.90 eV."]}, "run_times": {"this_property": ["Our DFT code, r²SCAN single point with density of states (5 atoms, 10×10×10 k-mesh, 18×18×18 k-mesh for the density of states): 34 s on 4 vCPUs (Intel Xeon)."]}}